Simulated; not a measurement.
{"formula": "MgCd3Br8", "space_group": "R-3m", "property": "refractive index and optical absorption", "method": {"name": "r²SCAN+rVV10 by independent particles, moved to HSE06's gap, without excitons, local fields, phonons or spin–orbit coupling", "program": "dft", "known_error": "In our tests on 54 crystals with direct gaps over 1.2 eV, it missed the refractive index measured below the gap by 3% on average, while Abbe numbers were about a quarter too high, and absorption near the edge was often only half the measured."}, "notes": ["Local fields would lower the index and the absorption most for light polarised perpendicular to its layers. In our tests on four layered semiconductors, that index less the one within the layers was 0.2 to 0.6 too high, so a large birefringence may be half the real one, and a small one many times too small or of the wrong sign.", "The onsets rest on HSE06's gap, which is too narrow in such halides, and leave out excitons, which lower a real edge and so take back part of that error. In our tests on five, that gap lay from 1.5 eV under the measured edge of absorption to 0.3 above it.", "The remaining notes are on the crystal's structure and ground state.", "The gap of a halide in r²SCAN+rVV10 is typically 25 to 35% too narrow, by our tests."], "caution": "Some of these results are doubtful; see the notes after them.", "values": {"refractive_index_at_long_wavelengths": 1.95, "electronic_permittivity": 3.81, "refractive_index_at_589_nm": 2.0, "refractive_index_at_589_nm_by_polarisation": {"across c": 2.01, "along c": 1.98}, "birefringence_at_long_wavelengths": 0.035, "birefringence_at_589_nm": 0.038, "abbe_number": 28, "onset_of_direct_absorption_at_1_per_μm_eV": 4.39, "onset_above_band_gap_eV": 0.22, "onset_of_direct_absorption_at_10_per_μm_eV": 5.11, "direct_absorption_at_589_nm_per_μm": 0, "efficiency_of_an_ideal_solar_cell_0.5_μm_thick_by_direct_absorption_percent": 0.0}, "structure": {"cell": {"a": 7.894, "c": 18.882}, "sites": [["Mg", "3a", 0, 0, 0], ["Cd", "9e", 0.5, 0, 0], ["Br", "6c", 0, 0, 0.2502], ["Br", "18h", 0.1617, 0.8383, 0.0817]], "relaxed_in": "r²SCAN+rVV10", "starting_structure": "a calculated one from the Alexandria database"}, "ground_state": {"method": "r²SCAN+rVV10", "program": "dft", "energy_above_hull_meV_per_atom": 5, "magnetic_order": "none"}, "notes_on_the_results": {"notes": ["Every transition is moved up by 0.63 eV, which makes the least direct gap 4.19 eV, as in HSE06. The band gap in HSE06 is 4.16 eV, and without phonons nothing is absorbed between the two.", "The transition across r²SCAN+rVV10's least direct gap, at Γ, is forbidden or nearly so: its Kane energy 2|p|²/m is under 0.01 eV. The first transition at that point whose mean Kane energy is 1 eV or more lies 0.13 eV higher.", "Some polarisation reaches 1 per μm at 4.33 eV, and at 4.55 eV all of them do, a spread of 0.22 eV. By axis, it is first reached at 4.55 eV across c and 4.33 eV along c.", "Up to 11 eV, the mean ε₂, smoothed by 0.1 eV, has peaks of 5.1 at 6.5 eV, 6.8 at 8.1 eV and 6.0 at 10.1 eV.", "Spin–orbit coupling, which is left out, narrows the least direct gap by 0.15 eV, and may move the onsets by as much.", "The remaining notes are on the crystal's structure and ground state.", "The crystal's relaxation began in space group C2/m with 12 atoms in the primitive cell, and ended within 0.03 Å of the higher symmetry of space group R-3m."]}, "run_times": {"this_property": ["HSE06 single point with band energies (12 atoms, 16 k-points, bands at 6 k-points): 22 s on 16 vCPUs (Intel Xeon).", "r²SCAN+rVV10 single point with independent-particle optics (12 atoms, 48 k-points, 124 bands, k·p interpolation between the k-points): 70 s on 4 vCPUs (Intel Xeon).", "r²SCAN+rVV10 single point with independent-particle optics (12 atoms, 48 k-points, 1 k-point for the optics, 30 empty bands): 33 s on 4 vCPUs (Intel Xeon).", "Together these used 13 vCPU-minutes."]}}